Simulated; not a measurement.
{"title": "Selective deposition: Hf(NMe₂)₄ [tetrakis(dimethylamido)hafnium] on a layer of the inhibitor APTES [(3-aminopropyl)triethoxysilane] on amorphous HfO₂ with 6.7 OH per nm²", "layer": {"each_molecule_binds_by": "APTES + H* → SiC₇H₁₈NO₂* + C₂H₆O", "molecules_in_the_full_cell": 2, "molecules_per_nm2": 1.7, "note": "The layer is taken as given here, whether or not it would form and last at a process's temperature."}, "notation": "A star marks what is bound to the surface, and an inhibitor's group is written as its formula in square brackets.", "series": [{"series": "Selective deposition: Hf(NMe₂)₄ [tetrakis(dimethylamido)hafnium] on a layer of APTES [(3-aminopropyl)triethoxysilane] on each surface", "what_changes": "the surface"}, {"series": "Selective deposition: each precursor on a layer of APTES [(3-aminopropyl)triethoxysilane] on amorphous HfO₂ with 6.7 OH per nm²", "what_changes": "the precursor"}, {"series": "Selective deposition: Hf(NMe₂)₄ [tetrakis(dimethylamido)hafnium] on a layer of each inhibitor on amorphous HfO₂ with 6.7 OH per nm²", "what_changes": "the inhibitor"}], "method": {"slab": "The slab was cut from a glass that the learned potential PET-MAD-S 1.6 quenched from the melt, and that r²SCAN+rVV10 relaxed to zero stress. Its lower part is held, and carries three split water molecules. That potential placed the water, and annealed the slab, and r²SCAN+rVV10 then chose among several forms. Learned potentials proposed the layer's packing. For this record DFT relaxed all but the 49 held atoms of the slab's 161 (Hf₂₈Si₂C₁₄H₄₈N₂O₆₇), in a periodic cell of 11.05 by 10.82 Å at 92° (1.19 nm²) that is 35 Å high. Those atoms and that height are the full layer's.", "dft": "Plane-wave PAW DFT, with a cutoff of 540 eV (around which the plane waves fade out), the Γ point alone, Gaussian smearing of 0.01 eV and a dipole correction. Each gas is one molecule in a box, at the same cutoff. Structures were converged on r²SCAN+rVV10's own forces, to 0.05 eV/Å, or at worst 0.1, unless a doubt says otherwise, by our optimiser, in which a learned potential only chooses the next point. Each energy is then a single point with a search for lower electronic states, magnetic ones included. The values in HSE06-D3(BJ), optB88-vdW, rev-vdW-DF2 and ωB97M-V are such single points on r²SCAN+rVV10's structures, and not those methods' own minima or saddles.", "search": "The structures were proposed by the potential PET-MAD (PET-MAD-S 1.6, learned from r²SCAN without spin), with D3(BJ) added. For binding, the whole precursor was dropped on the layer from up to 32 starts, and the lowest were briefly annealed with the layer. A reaction's own start counts as bound too, unless the potential's way in to it has a hump that would hinder it. A lower start behind such a hump is noted, or listed as a reaction if it binds by over 1.8 eV. Each search's energies count from the lowest, in DFT, of a few forms of the layer alone, among them any lower one that it had itself made. These reactions were searched, unless a note says otherwise: the sort that is fastest on the clean face and up to two others, at the roomiest places that the layer leaves, and the likeliest of a few sorts of attack on the inhibitor. For each, the precursor was lowered into the layer from up to 32 starts, held with its bonds half made, and annealed. The lowest structures were climbed to saddles, or scanned along those bonds. Where the top was low, the precursor was also drawn back out by stages, to look for a higher point on its way in. DFT then converged the best path's top and its products, but didn't follow the path between them. A saddle has a negative curvature in DFT along the reacting bonds, and may have soft unstable motions besides. Where none was reached, the top is a structure that springs held, without the springs' energy, which can lie above or below the true saddle. Where the way in has a top too, the values are for the one whose free energy at 500 K is estimated to be higher, and each rate takes whichever is higher by its own method and temperature. A second learned potential also annealed some of the best structures, and its structure is used where DFT found that clearly lower. A lower pose or path, or another reaction altogether, may exist.", "states": "All of these are r²SCAN+rVV10's, unless a key names another method. An atom's number is its place in the cell, and a bonded neighbour is any atom within about 1.3 times the sum of the covalent radii, which at a saddle can be a mere contact. Energies count from the surface before the step, with any arriving gas far away. A slab's gap and edges are those of the whole thin slab at its k-points, surface states and underside included, so they aren't the material's own. The dipole is the whole cell's, and is positive where its positive end is on top. The room above a site is the mean distance to the inhibitors' nearest heavy atom from points 1.5, 3 and 4.5 Å above it, each counted up to 6 Å. Positions are those of the precursor and the atoms that hold it, with the vacuum along +z.", "rates": "Rates are by transition-state theory, from each named method's energies on r²SCAN+rVV10's structures, with a value for each temperature. The spread is the range of the methods' logarithms. rev-vdW-DF2 and optB88-vdW are close kin, so their agreement shows little. Gases are ideal, with their translation, rigid rotation, symmetry number and spin. Calculated vibrations are r²SCAN+rVV10's harmonic ones, of the whole molecule and of the surface's light atoms that it engages. A small imaginary one counts as real, and any under 50 cm⁻¹ is raised to that. Estimated vibrations come from a rule of ours, which turns a gas's rigid motions into soft vibrations and is fitted to calculated ones, so their prefactors are only typical ones. On 919 calculated states, most of them outside that fit, it misses the free energy's thermal part by 12% on average (about 13-fold in a rate at 280 °C), and by far more with bulky ligands, so it's shifted to match a like calculated state where there is one. For a bulky precursor that is bonded or reacting on an insulator's layer, that shift instead comes from fits of ours to how tightly its structure is held, made on about 4,000 calculated states. With each face left out in turn, they miss those states' thermal part by 5% on average (about threefold in a rate at 250 °C). They're less sure in the most crowded states, and at a top that is no saddle. Every site is taken to cover 0.2 nm², to match the calculated one, to ignore its neighbours and to trap each molecule that strikes it while it's empty. Desorption follows from that by detailed balance. “At once” marks a constant over kT/h, about 10¹³ s⁻¹, where this theory fails and no spread is given. A reaction's rate is how fast an unreacted site is converted for good, if that were its only reaction. A product can fall back until its by-product leaves, or until a further step uses it up, which is assumed to take a second. Only the time that a site spends unreacted is counted, so a rate can exceed that step's. The rate includes the wait for a molecule, so it can't exceed the collisions, and methods that all reach that limit may still differ on the barrier. Tunnelling, other conformers and a weakly bound molecule's free gliding are left out, so the spread isn't the whole error. These are single steps on an ideal face, and not rates of growth."}, "known_errors": ["This method's transition states missed our check against measurements: r²SCAN+rVV10 put 18 of 19, mostly of small molecules on silicon and metals, lower against the gas than experiments do, and was off by 0.38 eV on average (76% of their mean size, or 3.7 decades in a rate at 250 °C), and rev-vdW-DF2 by 0.30 eV (59%). A second check judged r²SCAN+rVV10's mean errors by pass marks that we fixed beforehand. Its measurements are mostly of small molecules, and its desorptions mostly of weakly bound ones, near 200 K. The 55 free-energy barriers to desorption from metals were 22% off, mostly too high, which passes, but is no better than guessing one value for all (rev-vdW-DF2 was 30% off, mostly too low, and misses). Without Au and Ag r²SCAN+rVV10's error is 32%, which would miss. The 31 on bare oxides and graphite were 18% off, which passes (rev-vdW-DF2 was 29% off, and misses). The 20 prefactors of desorption were 1.5 decades off, mostly too high, which only just passes, but is no better than guessing one value for all. The 16 free-energy barriers to a first reaction on metals were 26% off, mostly too low, which misses (rev-vdW-DF2 was 26% off, mostly too low, and misses). The 14 free-energy barriers to a layer's decomposition on metals were 51% off, mostly too high, which misses, and is no better than guessing one value for all (rev-vdW-DF2 was 50% off, and misses). The worst was four times too high, in a perfect layer that left its fragments no free site, and 3 more layers gave no value. The 10 chances that a precursor reacts at a collision were 4.2 decades off, too high in 8, which misses, and is no better than guessing one value for all (rev-vdW-DF2 was 4.0 decades off, too high in 8, and misses). About half of those references are our estimates from the dose that saturates a face, whereas the calculation is for its best site. The 12 chances that H₂ or CH₄ reacts at a collision with a metal were 1.6 decades off, too high in 12, which passes (rev-vdW-DF2 was 1.0 decades off, too high in 10, and passes). The 43 full layers' densities were 27% off, which misses. On metals the outcome was right for 42 of 43 molecules that react on heating, and 18 of 27 that leave whole, which misses. Another 5 of its slowest cases hadn't ended. No rate was checked for a precursor of Mo, Ru or Hf, on a native oxide, or for any precursor on a layer.", "The layer is one packing in a small periodic cell, on an ideal slab, and a missing molecule repeats in every cell. A real layer has a range of gaps, and boundaries and dirt, and can spread aside to make room. A co-reactant can also change it, as by hydrolysing a silane's remaining ligands. So these numbers don't say whether a real film grows. No barrier in a layer has been checked against a measurement.", "Forty cases on layers were searched again, from another seed and with twice the effort. In r²SCAN+rVV10, 76 bound states moved by 0.06 eV on average (5% of the binding), and three were lower by 0.2 to 0.9 eV. 126 reactions' tops moved by 0.15 eV (13% of their mean distance from the gas's level): 12 were lower by 0.2 to 1.3 eV, and 14 higher by 0.2 to 1.0. So the fastest rate at 250 °C moved over a hundredfold on 17 of 75 faces. Both searches share their potentials and their rules for sites, and can miss the same path.", "Outside the rates, energies are electronic ones, extrapolated to no smearing, with no zero-point, thermal or entropy terms and no spin–orbit coupling. They hold for this slab and coverage, and the slab's size wasn't varied for this case.", "These are calculated steps on ideal slabs, and no forecast of whether or where a film grows, even where the methods agree. A rule that we built on such steps called 22 of 50 published cases of selective deposition rightly (44%), where always saying “no selectivity” gets 25."], "doubts": ["This is one patch of 1.2 nm² of one glass, whose sites differ from each other and from other patches'."], "on_the_full_layer": {"the_layer_alone": {"room_above_the_roomiest_site_Å": 2.5, "gap_eV": {"r²SCAN+rVV10": 4.35, "HSE06-D3(BJ)": 5.24}, "band_edges_from_the_vacuum_eV": {"r²SCAN+rVV10": {"highest_filled": -5.21, "lowest_empty": -0.86}, "HSE06-D3(BJ)": {"highest_filled": -5.89, "lowest_empty": -0.65}}, "dipole_e_Å": 0.81}, "binding": {"value": {"quantity": "adsorption energy of the whole precursor, which is negative where it binds", "eV": {"r²SCAN+rVV10": -0.92, "HSE06-D3(BJ)": -0.96, "optB88-vdW": -1.19, "rev-vdW-DF2": -0.79, "ωB97M-V": -1.04}, "agreement": "The slab's 5 methods with dispersion agree on the sign, and span 0.40 eV, or 43% of r²SCAN+rVV10's value."}, "held_by": "no bond or hydrogen bond, going by distances", "shortest_distances_Å": {"its H to an inhibitor's H": 2.12}, "height_of_its_Hf_above_the_undisturbed_layer's_highest_heavy_atom_Å": 0.1, "bader_charge_of_the_bound_molecule_e": 0.01}, "reactions": [{"sort": "exchange of its NMe₂ with the face's O–H", "equation": "O–H* + Hf(NMe₂)₄ → O–Hf(NMe₂)₃* + HNMe₂"}, {"sort": "a reaction in which the face's O–H bond parts", "equation": "Hf(NMe₂)₄ → HfC₈H₂₄N₄(H)*, with what it took from the face in brackets"}, {"sort": "an attack at the inhibitor's own N–H", "equation": "[C₇H₁₇NO₂Si]H* + Hf(NMe₂)₄ → [C₇H₁₇NO₂Si]Hf(NMe₂)₃* + HNMe₂", "outcome": "DFT converged a saddle, which in the learned potential leads from the whole precursor to the products. On the way in between the inhibitors, the potential found no hump that lay above both its own top of the reaction and a level 1.1 eV under the gas.", "values": [{"quantity": "energy of the saddle, from the layer and the gas apart", "eV": {"r²SCAN+rVV10": -0.19, "HSE06-D3(BJ)": -0.11, "optB88-vdW": -0.4, "rev-vdW-DF2": -0.06, "ωB97M-V": -0.19}, "agreement": "The slab's 5 methods with dispersion agree on the sign, and span 0.34 eV, or 179% of r²SCAN+rVV10's value."}, {"quantity": "barrier, from the bound precursor to the saddle", "eV": {"r²SCAN+rVV10": 0.73, "HSE06-D3(BJ)": 0.85, "optB88-vdW": 0.8, "rev-vdW-DF2": 0.73, "ωB97M-V": 0.85}, "agreement": "The slab's 5 methods with dispersion span 0.12 eV, or 16% of r²SCAN+rVV10's value."}, {"quantity": "reaction energy with all the products on the surface, from the layer and the gas apart", "eV": {"r²SCAN+rVV10": -0.75, "HSE06-D3(BJ)": -0.73, "optB88-vdW": -1.02, "rev-vdW-DF2": -0.63, "ωB97M-V": -0.87}, "agreement": "The slab's 5 methods with dispersion agree on the sign, and span 0.39 eV, or 52% of r²SCAN+rVV10's value."}, {"quantity": "reaction energy with its last product in the gas, from the layer and the gas apart", "eV": {"r²SCAN+rVV10": -0.28, "HSE06-D3(BJ)": -0.34, "optB88-vdW": -0.5, "rev-vdW-DF2": -0.19, "ωB97M-V": -0.38}, "agreement": "The slab's 5 methods with dispersion agree on the sign, and span 0.31 eV, or 111% of r²SCAN+rVV10's value."}], "states": [{"state": "the reaction's top", "energy_eV": -0.19, "lengths_Å": {"H144–N164": 1.32, "Hf162–N133": 2.3, "N133–H144": 1.28, "Hf162–N164": 2.27}, "height_of_its_Hf_above_the_undisturbed_layer's_highest_heavy_atom_Å": 0.1, "bonded_neighbours_Å": {"N133": "H145 1.02, H144 1.28, C134 1.47, Hf162 2.30", "H144": "N133 1.28, N164 1.32, Hf162 2.24", "Hf162": "N173 2.05, N191 2.05, N182 2.06, N164 2.27, N133 2.30, H144 2.24", "N164": "H144 1.32, C163 1.45, C165 1.45, Hf162 2.27"}, "bader_charges_e": {"N133": -1.26, "H144": 0.47, "Hf162": 2.47, "N164": -1.23}, "gap_eV": {"r²SCAN+rVV10": 3.4, "HSE06-D3(BJ)": 4.4}, "dipole_e_Å": 0.58}, {"state": "the products on the surface", "energy_eV": -0.75, "lengths_Å": {"H144–N164": 1.02, "Hf162–N133": 2.06, "N133–H144": 2.38, "Hf162–N164": 2.58}, "height_of_its_Hf_above_the_undisturbed_layer's_highest_heavy_atom_Å": -0.1, "bonded_neighbours_Å": {"N133": "H145 1.02, C134 1.45, Hf162 2.06", "H144": "N164 1.02", "Hf162": "N191 2.05, N182 2.05, N133 2.06, N173 2.08, N164 2.58", "N164": "H144 1.02, C165 1.47, C163 1.47, Hf162 2.58"}, "bader_charges_e": {"N133": -1.28, "H144": 0.37, "Hf162": 2.45, "N164": -1.09}, "gap_eV": {"r²SCAN+rVV10": 2.86, "HSE06-D3(BJ)": 3.89}, "dipole_e_Å": 0.46}, {"state": "the surface without what leaves", "energy_eV": -0.28, "lengths_Å": {"Hf162–N133": 2.05}, "height_of_its_Hf_above_the_undisturbed_layer's_highest_heavy_atom_Å": -1.3, "bonded_neighbours_Å": {"N133": "H145 1.02, C134 1.46, Hf162 2.05", "Hf162": "N182 2.03, N191 2.03, N173 2.04, N133 2.05"}, "bader_charges_e": {"N133": -1.31, "Hf162": 2.41}, "gap_eV": {"r²SCAN+rVV10": 3.61, "HSE06-D3(BJ)": 4.57}, "dipole_e_Å": 0.67}], "positions_Å": {"the reaction's top": "N133 9.28 3.23 21.21; C134 8.85 4.01 20.04; H144 10.52 2.89 21.11; H145 8.72 2.39 21.29; Hf162 10.38 3.76 23.17; C163 12.75 3.58 20.90; N164 11.74 2.82 21.62; C165 12.12 1.44 21.86; H166 13.66 3.75 21.49; H167 13.05 3.08 19.97; H168 12.36 4.57 20.65; H169 12.55 0.99 20.96; H170 11.24 0.86 22.15; H171 12.87 1.33 22.66; C172 9.78 1.46 25.15; N173 9.24 2.40 24.19; C174 7.80 2.27 24.09; H175 9.55 0.42 24.85; H176 10.86 1.56 25.22; H177 9.35 1.60 26.15; H178 7.39 2.98 23.37; H179 7.30 2.44 25.05; H180 7.51 1.26 23.75; C181 13.39 3.41 24.44; N182 12.02 3.86 24.40; C183 11.62 4.39 25.69; H184 13.74 3.11 23.46; H185 13.52 2.56 25.13; H186 14.06 4.21 24.81; H187 10.57 4.70 25.69; H188 11.74 3.65 26.49; H189 12.21 5.28 25.97; C190 10.50 6.89 23.58; N191 9.75 5.71 23.23; C192 8.34 6.03 23.10; H193 11.56 6.65 23.71; H194 10.42 7.67 22.81; H195 10.14 7.34 24.52; H196 7.76 5.14 22.82; H197 7.92 6.41 24.04; H198 8.15 6.77 22.32"}}], "not_searched": ["The clean face's reaction Hf(NMe₂)₄ → Hf(NMe₂)₃* + NMe₂* wasn't searched here."], "rates": {"celsius": [150, 250, 350], "gas_pressure_Pa": 10, "log10_collisions_with_a_site_per_second": [4.1, 4.1, 4.0], "the_whole_molecule": {"vibrations": "estimated", "entropy_of_adsorption_J_per_mol_K_at_250_C_and_1_bar": -215, "desorption": {"log10_prefactor_per_second_at_250_C": 19.1, "arrhenius_activation_energy_eV_at_250_C": {"r²SCAN+rVV10": 0.81, "rev-vdW-DF2": 0.68, "optB88-vdW": 1.08, "HSE06-D3(BJ)": 0.85, "ωB97M-V": 0.92}, "log10_rate_constant_per_second": {"r²SCAN+rVV10": [9.4, 11.3, 12.5], "rev-vdW-DF2": [11.0, 12.6, "at once"], "optB88-vdW": [6.2, 8.7, 10.3], "HSE06-D3(BJ)": [8.9, 10.9, 12.2], "ωB97M-V": [8.1, 10.2, 11.6], "spread": [4.8, 3.9, null]}}, "log10_share_of_sites_taken_if_it_did_not_react": {"r²SCAN+rVV10": [-5.3, -7.2, -8.5], "rev-vdW-DF2": [-6.9, -8.5, -9.5], "optB88-vdW": [-2.1, -4.6, -6.3], "HSE06-D3(BJ)": [-4.8, -6.8, -8.1], "ωB97M-V": [-4.0, -6.1, -7.6], "spread": [4.8, 3.9, 3.2]}}, "reactions": [{"equation": "O–H* + Hf(NMe₂)₄ → O–Hf(NMe₂)₃* + HNMe₂"}, {"equation": "Hf(NMe₂)₄ → HfC₈H₂₄N₄(H)*, with what it took from the face in brackets"}, {"equation": "[C₇H₁₇NO₂Si]H* + Hf(NMe₂)₄ → [C₇H₁₇NO₂Si]Hf(NMe₂)₃* + HNMe₂, where the inhibitor's group is in square brackets", "vibrations": "calculated and estimated", "over_its_transition_state_from_the_bound_molecule": {"log10_prefactor_per_second_at_250_C": 12.1, "arrhenius_activation_energy_eV_at_250_C": {"r²SCAN+rVV10": 0.61, "rev-vdW-DF2": 0.61, "optB88-vdW": 0.68, "HSE06-D3(BJ)": 0.74, "ωB97M-V": 0.73}, "log10_rate_constant_per_second": {"r²SCAN+rVV10": [4.8, 6.2, 7.1], "rev-vdW-DF2": [4.8, 6.1, 7.1], "optB88-vdW": [4.0, 5.5, 6.6], "HSE06-D3(BJ)": [3.3, 5.0, 6.1], "ωB97M-V": [3.4, 5.0, 6.2], "spread": [1.5, 1.2, 1.0]}}, "log10_reverse_rate_constant_per_second": {"r²SCAN+rVV10": [9.4, 10.3, 10.9], "rev-vdW-DF2": [9.2, 10.1, 10.8], "optB88-vdW": [8.6, 9.6, 10.4], "HSE06-D3(BJ)": [8.6, 9.7, 10.4], "ωB97M-V": [7.8, 9.0, 9.8], "spread": [1.6, 1.3, 1.1]}, "desorption_of_its_by_product": "at once", "log10_chance_that_a_colliding_molecule_reacts_before_it_leaves": {"r²SCAN+rVV10": [-4.6, -5.1, -5.4], "rev-vdW-DF2": [-6.2, -6.4, -6.5], "optB88-vdW": [-2.2, -3.2, -3.8], "HSE06-D3(BJ)": [-5.6, -5.9, -6.1], "ωB97M-V": [-4.7, -5.2, -5.5], "spread": [4.0, 3.2, 2.7]}, "log10_rate_per_site_per_second_if_it_were_the_only_reaction": {"r²SCAN+rVV10": [-0.5, -1.0, -1.4], "rev-vdW-DF2": [-2.1, -2.3, -2.4], "optB88-vdW": [1.9, 0.9, 0.3], "HSE06-D3(BJ)": [-1.5, -1.8, -2.0], "ωB97M-V": [-0.6, -1.1, -1.4], "spread": [4.0, 3.2, 2.7]}}]}}, "on_the_layer_with_one_molecule_missing": {"the_layer_alone": {"room_above_the_roomiest_site_Å": 5.1, "gap_eV": {"r²SCAN+rVV10": 4.38, "HSE06-D3(BJ)": 5.31}, "band_edges_from_the_vacuum_eV": {"r²SCAN+rVV10": {"highest_filled": -5.33, "lowest_empty": -0.96}, "HSE06-D3(BJ)": {"highest_filled": -6.03, "lowest_empty": -0.72}}, "dipole_e_Å": 0.75}, "binding": {"value": {"quantity": "adsorption energy of the whole precursor, which is negative where it binds", "eV": {"r²SCAN+rVV10": -1.46, "HSE06-D3(BJ)": -1.51, "optB88-vdW": -1.63, "rev-vdW-DF2": -1.2, "ωB97M-V": -1.58}, "agreement": "The slab's 5 methods with dispersion agree on the sign, and span 0.43 eV, or 29% of r²SCAN+rVV10's value."}, "held_by": "bonding of its Hf to the face's O and hydrogen bonding of its N to the face's H", "shortest_distances_Å": {"its N to the face's H": 1.68, "its Hf to the face's O": 2.28}, "height_of_its_Hf_above_the_undisturbed_layer's_highest_heavy_atom_Å": -0.1, "bader_charge_of_the_bound_molecule_e": 0.04, "notes_on_the_results": {"doubts": ["The search met a form of the layer that lies 0.18 eV below the one that it was given, and its energies count from that."]}}, "reactions": [{"sort": "exchange of its NMe₂ with the face's O–H", "equation": "O–H* + Hf(NMe₂)₄ → O–Hf(NMe₂)₃* + HNMe₂", "outcome": "DFT converged a saddle, which in the learned potential leads from the whole precursor to the products. On the way in between the inhibitors, the potential found no hump that lay above both its own top of the reaction and a level 1.1 eV under the gas.", "values": [{"quantity": "energy of the saddle, from the layer and the gas apart", "eV": {"r²SCAN+rVV10": -1.1, "HSE06-D3(BJ)": -1.13, "optB88-vdW": -1.3, "rev-vdW-DF2": -0.85, "ωB97M-V": -1.18}, "agreement": "The slab's 5 methods with dispersion agree on the sign, and span 0.45 eV, or 41% of r²SCAN+rVV10's value."}, {"quantity": "barrier, from the bound precursor to the saddle", "eV": {"r²SCAN+rVV10": 0.36, "HSE06-D3(BJ)": 0.38, "optB88-vdW": 0.33, "rev-vdW-DF2": 0.35, "ωB97M-V": 0.4}, "agreement": "The slab's 5 methods with dispersion span 0.07 eV, or 19% of r²SCAN+rVV10's value."}, {"quantity": "that top less the same reaction's on the clean face, each from its own reactants apart, in its own cell and at its own best site, which needn't be the same one", "eV": {"r²SCAN+rVV10": 0.96, "HSE06-D3(BJ)": 0.92, "optB88-vdW": 0.72, "rev-vdW-DF2": 0.82, "ωB97M-V": 0.95}, "agreement": "The slab's 5 methods with dispersion agree on the sign, and span 0.24 eV, or 25% of r²SCAN+rVV10's value."}, {"quantity": "reaction energy with all the products on the surface, from the layer and the gas apart", "eV": {"r²SCAN+rVV10": -2.02, "HSE06-D3(BJ)": -2.04, "optB88-vdW": -2.22, "rev-vdW-DF2": -1.73, "ωB97M-V": -2.21}, "agreement": "The slab's 5 methods with dispersion agree on the sign, and span 0.49 eV, or 24% of r²SCAN+rVV10's value."}, {"quantity": "reaction energy with its last product in the gas, from the layer and the gas apart", "eV": {"r²SCAN+rVV10": -1.4, "HSE06-D3(BJ)": -1.57, "optB88-vdW": -1.61, "rev-vdW-DF2": -1.26, "ωB97M-V": -1.52}, "agreement": "The slab's 5 methods with dispersion agree on the sign, and span 0.35 eV, or 25% of r²SCAN+rVV10's value."}], "states": [{"state": "the reaction's top", "energy_eV": -1.1, "lengths_Å": {"H103–N145": 1.43, "Hf134–O102": 2.15, "O102–H103": 1.13, "Hf134–N145": 2.24}, "height_of_its_Hf_above_the_undisturbed_layer's_highest_heavy_atom_Å": -0.3, "other_changes_among_the_surface's_own_bonds": "Hf24–O51 parted", "bonded_neighbours_Å": {"O102": "H103 1.13, Hf55 2.08, Hf134 2.15", "H103": "O102 1.13, Hf134 2.17", "Hf134": "N136 2.04, N163 2.05, N154 2.10, N145 2.24, O102 2.15, H103 2.17", "N145": "C144 1.45, C146 1.45, Hf134 2.24"}, "bader_charges_e": {"O102": -1.33, "H103": 0.56, "Hf134": 2.49, "N145": -1.24}, "gap_eV": {"r²SCAN+rVV10": 3.48, "HSE06-D3(BJ)": 4.46}, "dipole_e_Å": 0.59}, {"state": "the products on the surface", "energy_eV": -2.02, "lengths_Å": {"H103–N145": 1.02, "Hf134–O102": 1.98, "O102–H103": 2.3, "Hf134–N145": 2.44}, "height_of_its_Hf_above_the_undisturbed_layer's_highest_heavy_atom_Å": -0.5, "bonded_neighbours_Å": {"O102": "Hf134 1.98, Hf55 1.99", "H103": "N145 1.02", "Hf134": "O102 1.98, N136 2.04, N163 2.09, N154 2.11, N145 2.44", "N145": "H103 1.02, C144 1.47, C146 1.47, Hf134 2.44"}, "bader_charges_e": {"O102": -1.31, "H103": 0.39, "Hf134": 2.49, "N145": -1.1}, "gap_eV": {"r²SCAN+rVV10": 3.6, "HSE06-D3(BJ)": 4.23}, "dipole_e_Å": 0.87}, {"state": "the surface without what leaves", "energy_eV": -1.4, "lengths_Å": {"Hf134–O102": 1.91}, "height_of_its_Hf_above_the_undisturbed_layer's_highest_heavy_atom_Å": -0.8, "bonded_neighbours_Å": {"O102": "Hf134 1.91, Hf55 2.02", "Hf134": "O102 1.91, N163 2.02, N136 2.06, N154 2.07"}, "bader_charges_e": {"O102": -1.3, "Hf134": 2.45}, "gap_eV": {"r²SCAN+rVV10": 3.61, "HSE06-D3(BJ)": 4.4}, "dipole_e_Å": 0.81}], "positions_Å": {"the reaction's top": "Hf55 4.20 4.60 16.82; O102 4.72 5.26 18.71; H103 3.92 5.19 19.51; Hf134 5.82 5.05 20.55; C135 6.10 7.57 22.35; N136 6.26 6.98 21.04; C137 6.82 7.93 20.10; H138 7.05 7.94 22.75; H139 5.40 8.42 22.33; H140 5.71 6.84 23.06; H141 6.14 8.79 19.93; H142 7.01 7.48 19.13; H143 7.77 8.35 20.47; C144 3.06 5.32 21.96; N145 3.63 4.66 20.81; C146 2.90 3.44 20.51; H147 3.15 4.71 22.87; H148 3.55 6.27 22.16; H149 1.99 5.53 21.82; H150 3.33 2.93 19.64; H151 1.84 3.65 20.28; H152 2.89 2.73 21.35; C153 8.41 3.30 20.14; N154 7.39 4.11 19.51; C155 7.98 4.85 18.40; H156 8.93 2.67 19.41; H157 7.97 2.65 20.90; H158 9.19 3.91 20.62; H159 7.26 5.57 17.99; H160 8.88 5.42 18.71; H161 8.28 4.20 17.56; C162 7.37 4.48 23.02; N163 6.14 4.11 22.35; C164 5.45 3.09 23.09; H165 7.92 5.25 22.46; H166 7.17 4.89 24.03; H167 8.05 3.62 23.15; H168 4.54 2.79 22.58; H169 6.07 2.19 23.22; H170 5.18 3.43 24.10"}, "notes_on_the_results": {"doubts": ["The search met a form of the layer that lies 0.18 eV below the one that it was given, and its energies count from that."]}}, {"sort": "a reaction in which the face's O–H bond parts", "equation": "Hf(NMe₂)₄ → HfC₈H₂₄N₄(H)*, with what it took from the face in brackets"}, {"sort": "an attack at the inhibitor's own N–H", "equation": "[C₇H₁₇NO₂Si]H* + Hf(NMe₂)₄ → [C₇H₁₇NO₂Si]Hf(NMe₂)₃* + HNMe₂", "outcome": "DFT converged a saddle, which in the learned potential leads from the whole precursor to the products. On the way in between the inhibitors, the potential found no hump that lay above both its own top of the reaction and a level 1.1 eV under the gas.", "values": [{"quantity": "energy of the saddle, from the layer and the gas apart", "eV": {"r²SCAN+rVV10": 0.24, "HSE06-D3(BJ)": 0.17, "optB88-vdW": 0.07, "rev-vdW-DF2": 0.48, "ωB97M-V": 0.28}, "agreement": "The slab's 5 methods with dispersion agree on the sign, and span 0.41 eV, or 171% of r²SCAN+rVV10's value."}, {"quantity": "barrier, from the bound precursor to the saddle", "eV": {"r²SCAN+rVV10": 1.7, "HSE06-D3(BJ)": 1.69, "optB88-vdW": 1.7, "rev-vdW-DF2": 1.68, "ωB97M-V": 1.85}, "agreement": "The slab's 5 methods with dispersion span 0.17 eV, or 10% of r²SCAN+rVV10's value."}, {"quantity": "reaction energy with all the products on the surface, from the layer and the gas apart", "eV": {"r²SCAN+rVV10": -0.65, "HSE06-D3(BJ)": -0.7, "optB88-vdW": -0.76, "rev-vdW-DF2": -0.27, "ωB97M-V": -0.86}, "agreement": "The slab's 5 methods with dispersion agree on the sign, and span 0.59 eV, or 91% of r²SCAN+rVV10's value."}, {"quantity": "reaction energy with its last product in the gas, from the layer and the gas apart", "eV": {"r²SCAN+rVV10": -0.08, "HSE06-D3(BJ)": -0.25, "optB88-vdW": -0.18, "rev-vdW-DF2": 0.15, "ωB97M-V": -0.18}, "agreement": "The slab's 5 methods with dispersion disagree on the sign, and span 0.40 eV, about a value near zero."}], "states": [{"state": "the reaction's top", "energy_eV": 0.24, "lengths_Å": {"H117–N136": 1.23, "Hf134–N105": 3.11, "N105–H117": 1.42, "Hf134–N136": 2.19}, "height_of_its_Hf_above_the_undisturbed_layer's_highest_heavy_atom_Å": -0.5, "bonded_neighbours_Å": {"N105": "H116 1.02, C106 1.45, Hf73 2.35", "H117": "N136 1.23", "Hf134": "N154 2.02, N163 2.02, N145 2.04, N136 2.19, H118 2.31", "N136": "H117 1.23, C137 1.46, C135 1.47, Hf134 2.19"}, "bader_charges_e": {"N105": -1.24, "H117": 0.47, "Hf134": 2.4, "N136": -1.25}, "gap_eV": {"r²SCAN+rVV10": 3.95, "HSE06-D3(BJ)": 4.49}, "dipole_e_Å": 1.19}, {"state": "the products on the surface", "energy_eV": -0.65, "lengths_Å": {"H117–N136": 1.02, "Hf134–N105": 2.29, "N105–H117": 2.83, "Hf134–N136": 2.45}, "height_of_its_Hf_above_the_undisturbed_layer's_highest_heavy_atom_Å": -1.2, "bonded_neighbours_Å": {"N105": "H116 1.02, C106 1.47, Hf134 2.29, Hf73 2.47", "H117": "N136 1.02", "Hf134": "N145 2.05, N154 2.06, N163 2.08, N105 2.29, N136 2.45, H118 2.24, C106 2.64", "N136": "H117 1.02, C137 1.47, C135 1.48, Hf134 2.45"}, "bader_charges_e": {"N105": -1.27, "H117": 0.4, "Hf134": 2.46, "N136": -1.12}, "gap_eV": {"r²SCAN+rVV10": 3.53, "HSE06-D3(BJ)": 4.09}, "dipole_e_Å": 0.97}, {"state": "the surface without what leaves", "energy_eV": -0.08, "lengths_Å": {"Hf134–N105": 2.13}, "height_of_its_Hf_above_the_undisturbed_layer's_highest_heavy_atom_Å": -1.7, "bonded_neighbours_Å": {"N105": "H116 1.02, C106 1.49, Hf134 2.13, Hf73 2.57", "Hf134": "N154 2.01, N145 2.04, N163 2.05, N105 2.13, C106 2.66, C162 2.74"}, "bader_charges_e": {"N105": -1.27, "Hf134": 2.41}, "gap_eV": {"r²SCAN+rVV10": 4.23, "HSE06-D3(BJ)": 4.86}, "dipole_e_Å": 1.04}], "notes_on_the_results": {"doubts": ["The search met a form of the layer that lies 0.18 eV below the one that it was given, and its energies count from that."]}}], "not_searched": ["The clean face's reaction Hf(NMe₂)₄ → Hf(NMe₂)₃* + NMe₂* wasn't searched here."], "rates": {"celsius": [150, 250, 350], "gas_pressure_Pa": 10, "log10_collisions_with_a_site_per_second": [4.1, 4.1, 4.0], "the_whole_molecule": {"vibrations": "estimated", "entropy_of_adsorption_J_per_mol_K_at_250_C_and_1_bar": -271, "desorption": {"log10_prefactor_per_second_at_250_C": 22.0, "arrhenius_activation_energy_eV_at_250_C": {"r²SCAN+rVV10": 1.38, "rev-vdW-DF2": 1.11, "optB88-vdW": 1.54, "HSE06-D3(BJ)": 1.43, "ωB97M-V": 1.49}, "log10_rate_constant_per_second": {"r²SCAN+rVV10": [5.6, 8.8, 10.9], "rev-vdW-DF2": [8.8, 11.3, 13.0], "optB88-vdW": [3.6, 7.1, 9.5], "HSE06-D3(BJ)": [5.0, 8.3, 10.5], "ωB97M-V": [4.2, 7.7, 9.9], "spread": [5.2, 4.2, 3.5]}}, "log10_share_of_sites_taken_if_it_did_not_react": {"r²SCAN+rVV10": [-1.5, -4.7, -6.8], "rev-vdW-DF2": [-4.6, -7.2, -9.0], "optB88-vdW": [-0.1, -3.1, -5.5], "HSE06-D3(BJ)": [-0.9, -4.2, -6.4], "ωB97M-V": [-0.4, -3.6, -5.9], "spread": [4.5, 4.1, 3.5]}}, "reactions": [{"equation": "O–H* + Hf(NMe₂)₄ → O–Hf(NMe₂)₃* + HNMe₂", "vibrations": "calculated and estimated", "over_its_transition_state_from_the_bound_molecule": {"log10_prefactor_per_second_at_250_C": 12.9, "arrhenius_activation_energy_eV_at_250_C": {"r²SCAN+rVV10": 0.3, "rev-vdW-DF2": 0.28, "optB88-vdW": 0.27, "HSE06-D3(BJ)": 0.32, "ωB97M-V": 0.33}, "log10_rate_constant_per_second": {"r²SCAN+rVV10": [9.3, 10.0, 10.4], "rev-vdW-DF2": [9.5, 10.1, 10.6], "optB88-vdW": [9.6, 10.2, 10.7], "HSE06-D3(BJ)": [9.1, 9.8, 10.3], "ωB97M-V": [8.9, 9.7, 10.2], "spread": [0.7, 0.5, 0.5]}}, "log10_reverse_rate_constant_per_second": {"r²SCAN+rVV10": [4.0, 5.7, 6.9], "rev-vdW-DF2": [4.5, 6.2, 7.3], "optB88-vdW": [3.9, 5.7, 6.9], "HSE06-D3(BJ)": [4.1, 5.8, 7.0], "ωB97M-V": [2.7, 4.7, 6.1], "spread": [1.8, 1.5, 1.2]}, "desorption_of_its_by_product": {"log10_rate_constant_per_second": {"r²SCAN+rVV10": ["at once", "at once", "at once"], "rev-vdW-DF2": ["at once", "at once", "at once"], "optB88-vdW": ["at once", "at once", "at once"], "HSE06-D3(BJ)": ["at once", "at once", "at once"], "ωB97M-V": [12.3, "at once", "at once"]}}, "log10_chance_that_a_colliding_molecule_reacts_before_it_leaves": {"r²SCAN+rVV10": [0.0, 0.0, -0.6], "rev-vdW-DF2": [-0.1, -1.2, -2.5], "optB88-vdW": [0.0, 0.0, 0.0], "HSE06-D3(BJ)": [0.0, 0.0, -0.4], "ωB97M-V": [0.0, 0.0, -0.2], "spread": [0.1, 1.2, 2.5]}, "log10_rate_per_site_per_second_if_it_were_the_only_reaction": {"r²SCAN+rVV10": [4.1, 4.1, 3.5], "rev-vdW-DF2": [4.1, 2.9, 1.6], "optB88-vdW": [4.1, 4.1, 4.0], "HSE06-D3(BJ)": [4.1, 4.1, 3.7], "ωB97M-V": [4.1, 4.1, 3.8], "spread": [0.0, 1.2, 2.4]}}, {"equation": "Hf(NMe₂)₄ → HfC₈H₂₄N₄(H)*, with what it took from the face in brackets"}, {"equation": "[C₇H₁₇NO₂Si]H* + Hf(NMe₂)₄ → [C₇H₁₇NO₂Si]Hf(NMe₂)₃* + HNMe₂, where the inhibitor's group is in square brackets", "vibrations": "estimated", "over_its_transition_state_from_the_bound_molecule": {"log10_prefactor_per_second_at_250_C": 13.8, "log10_rate_constant_per_second": {"r²SCAN+rVV10": [-6.3, -2.5, 0.2], "rev-vdW-DF2": [-6.0, -2.2, 0.3], "optB88-vdW": [-6.3, -2.4, 0.2], "HSE06-D3(BJ)": [-6.1, -2.3, 0.3], "ωB97M-V": [-8.0, -3.9, -1.0], "spread": [2.0, 1.7, 1.3]}}, "log10_rate_per_site_per_second_if_it_were_the_only_reaction": {"r²SCAN+rVV10": [-7.8, -7.1, -6.7], "rev-vdW-DF2": [-10.6, -9.5, -8.6], "optB88-vdW": [-6.4, -5.5, -5.3], "HSE06-D3(BJ)": [-7.0, -6.5, -6.1], "ωB97M-V": [-8.4, -7.5, -6.9], "spread": [4.2, 4.0, 3.3]}}]}}, "run_times": ["annealing of the layer with the learned potential PET-MAD and D3(BJ), 2 runs (133 to 161 atoms): 365 to 845 s each on 16 vCPUs (AMD EPYC, Intel Xeon).", "search for the precursor's poses on the layer with the learned potential PET-MAD and D3(BJ), 2 runs (170 to 198 atoms): 742 to 894 s each on 16 vCPUs (Intel Xeon).", "search for the precursor's reaction in the layer with the learned potential PET-MAD and D3(BJ), 6 runs (170 to 198 atoms): 2,246 to 4,475 s each on 16 vCPUs (Intel Xeon).", "r²SCAN+rVV10 relaxation of a molecule in the DFT code, with the learned potential PET-MAD choosing the steps (37 atoms): 101 s on 16 vCPUs (AMD EPYC).", "r²SCAN+rVV10 single point of a molecule in the DFT code, with a search for lower electronic states (37 atoms): 54 s on 16 vCPUs (AMD EPYC).", "r²SCAN+rVV10 relaxation, with the learned potential PET-MAD choosing the steps, 25 runs (133 to 198 atoms): 44 to 634 s each on 16 vCPUs (AMD EPYC, Intel Xeon).", "anneals by molecular dynamics, and relaxations with a learned potential, and not DFT, 10 runs (170 to 198 atoms): 63 to 164 s each on one shared H100.", "r²SCAN+rVV10 single point, with a search for lower electronic states, 20 runs (133 to 198 atoms): 101 to 500 s each on 16 vCPUs (AMD EPYC, Intel Xeon).", "r²SCAN+rVV10 search for a saddle in the DFT code, with the learned potential PET-MAD choosing the steps, 9 runs (170 to 198 atoms): 133 to 3,519 s each on 16 vCPUs (AMD EPYC, Intel Xeon).", "r²SCAN+rVV10 relaxation of a molecule in the DFT code, with the learned potential PET-MAD choosing the steps (10 atoms): 20 s on 8 vCPUs (AMD EPYC).", "r²SCAN+rVV10 single point of a molecule in the DFT code, with a search for lower electronic states (10 atoms): 21 s on 8 vCPUs (AMD EPYC).", "rev-vdW-DF2 single point, with a search for lower electronic states, 2 runs (133 to 161 atoms): 67 to 182 s each on 16 vCPUs (AMD EPYC, Intel Xeon).", "optB88-vdW single point, with a search for lower electronic states, 2 runs (133 to 161 atoms): 105 to 232 s each on 16 vCPUs (AMD EPYC, Intel Xeon).", "HSE06-D3(BJ) single point, with a search for lower electronic states, 2 runs (133 to 161 atoms): 475 to 543 s each on 16 vCPUs (AMD EPYC, Intel Xeon).", "ωB97M-V single point, with a search for lower electronic states, 2 runs (133 to 161 atoms): 2,262 to 3,755 s each on 16 vCPUs (AMD EPYC, Intel Xeon).", "rev-vdW-DF2 single point of a molecule in the DFT code, with a search for lower electronic states (37 atoms): 31 s on 16 vCPUs (AMD EPYC).", "optB88-vdW single point of a molecule in the DFT code, with a search for lower electronic states (37 atoms): 23 s on 16 vCPUs (AMD EPYC).", "HSE06-D3(BJ) single point of a molecule in the DFT code, with a search for lower electronic states (37 atoms): 22 s on one H200.", "ωB97M-V single point of a molecule in the DFT code, with a search for lower electronic states (37 atoms): 55 s on one H200.", "rev-vdW-DF2 single point of a molecule in the DFT code, with a search for lower electronic states (10 atoms): 14 s on 8 vCPUs (AMD EPYC).", "optB88-vdW single point of a molecule in the DFT code, with a search for lower electronic states (10 atoms): 15 s on 8 vCPUs (AMD EPYC).", "HSE06-D3(BJ) single point of a molecule in the DFT code, with a search for lower electronic states (10 atoms): 18 s on 8 vCPUs (AMD EPYC).", "ωB97M-V single point of a molecule in the DFT code, with a search for lower electronic states (10 atoms): 42 s on 8 vCPUs (AMD EPYC).", "rev-vdW-DF2 single points on 9 structures in the DFT code, with a search for lower electronic states, 2 runs (170 to 198 atoms): 716 to 1,306 s each on 16 vCPUs (AMD EPYC, Intel Xeon).", "optB88-vdW single points on 9 structures in the DFT code, with a search for lower electronic states, 2 runs (170 to 198 atoms): 609 to 1,874 s each on 16 vCPUs (AMD EPYC, Intel Xeon).", "HSE06-D3(BJ) single points on 9 structures in the DFT code, with a search for lower electronic states, 2 runs (170 to 198 atoms): 5,087 to 16,378 s each on 16 vCPUs (AMD EPYC, Intel Xeon).", "ωB97M-V single points on 9 structures in the DFT code, with a search for lower electronic states, 2 runs (170 to 198 atoms): 15,825 to 19,892 s each on 16 vCPUs (AMD EPYC).", "r²SCAN+rVV10 force constants by finite differences in the DFT code, 9 runs (37 to 198 atoms): 203 to 2,049 s each on 16 vCPUs (AMD EPYC, Intel Xeon)."]}